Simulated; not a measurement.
{"formula": "V4Rh5Pt4", "space_group": "I4/m", "property": "electric field gradients and quadrupole couplings", "method": {"name": "r²SCAN", "program": "dft", "known_error": "These runs use the DFT code's usual PAW data, as the ground state did."}, "notes": ["The gradients are for atoms at rest. Vzz is the tensor's principal value of largest size. A coupling is the size of eQVzz/h, for the isotope's tabulated quadrupole moment Q (Stone, IAEA, INDC(NDS)-0833, 2021). A site's number counts its element's sites in the structure's order.", "Spin–orbit coupling is left out, which can move the gradients at and beside Pt. In our tests it moved some heavy elements' by next to nothing, and Bi's in Bi₂Se₃ by over half.", "We haven't compared a gradient at Pt with measurement, so the known error doesn't cover it.", "The gradients are those of the magnetic state, whose order, uneven filling of the orbitals or slight distortion can give a site a gradient or an asymmetry that the structure's symmetry forbids. Where it makes a site's atoms differ, the largest is given. An NQR line leaves out the hyperfine field of that order, which would split it.", "The remaining notes are on the crystal's structure and ground state.", "r²SCAN can give a metal moments that are too large, or that the real one lacks, and can choose the wrong order."], "caution": "Some of these results are doubtful; see the notes after them.", "structure": {"cell": {"a": 9.737, "c": 3.838}, "sites": [["V", "8h", 0.1419, 0.2283, 0], ["Rh", "2a", 0, 0, 0], ["Rh", "8h", 0.3107, 0.4496, 0], ["Pt", "8h", 0.0889, 0.6228, 0]], "relaxed_in": "r²SCAN", "starting_structure": "a calculated one from the Alexandria database"}, "values": {"sites": {"V": {"Vzz_1e21_V_per_m2": 0.82, "asymmetry": 0.59, "isotope": "51V", "quadrupole_coupling_size_MHz": 1.03, "highest_NQR_line_MHz": 0.212}, "Rh1": {"Vzz_1e21_V_per_m2": -4.51, "asymmetry": 0.0}, "Rh2": {"Vzz_1e21_V_per_m2": -2.95, "asymmetry": 0.38}, "Pt": {"Vzz_1e21_V_per_m2": -6.14, "asymmetry": 0.75, "Vzz_axis": "at right angles to c"}}}, "ground_state": {"method": "r²SCAN", "program": "dft", "energy_above_hull_meV_per_atom": 41, "magnetic_order": "ferromagnetic"}, "notes_on_the_results": {"notes": ["By Löwdin's projections in the DFT code, Pt's d orbitals hold 8.90 electrons, and dxy + dx²−y² − (dxz + dyz)/2 − dz² is 0.00, with z along the axis of Vzz. These counts move charge from anions to cations, so they compare only between sites with like neighbours, and to about 0.03 electron. A positive imbalance makes Vzz more positive, but uneven p orbitals, which aren't counted, often outweigh it.", "The gradient at Pt is what is left of large parts that cancel.", "At V, Rh1 and Rh2, a coarser mesh of k-points may change the gradient by up to a quarter, or by 0.04 × 10²¹ V/m² where it is small."]}, "run_times": {"this_property": ["r²SCAN single point with electric field gradients (13 atoms, 1,029 k-points, spin-polarised): 74 s on 16 vCPUs (Intel Xeon).", "r²SCAN single point with electric field gradients on a coarser k-mesh as a check (13 atoms, 648 k-points, spin-polarised): 78 s on 16 vCPUs (Intel Xeon).", "r²SCAN single point (13 atoms, 768 k-points, spin-polarised): 2.4 min on 16 vCPUs (Intel Xeon).", "Together these used 79 vCPU-minutes."]}}